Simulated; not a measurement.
{"formula": "SmRhGe", "space_group": "Pnma", "property": "electron–phonon coupling and superconductivity", "method": {"name": "Harmonic phonons and their coupling to the electrons by linear response in r²SCAN, without spin–orbit coupling, and then the isotropic Eliashberg equations, with an assumed μ* of 0.13, the conventional value (arXiv:cond-mat/9604124), which we take at the phonons' root mean square energy", "program": "our DFT code", "known_error": "In our tests on 39 superconductors it gave 0.3 to 5.5 times the measured transition temperature, and typically 1.3 times, on 20 its λ was typically 1.5 times the value inferred from experiment, and a few metals that hardly superconduct, or don't, got transitions of up to 12 K, but no crystal in those tests has 4f moments."}, "notes": ["The mesh of phonons stands for a supercell 12 Å wide. The electrons' smearing of 0.4 eV, with which the phonons were calculated, can hide a weak charge-density wave. For the sums over the Fermi surface, the phonons and their coupling were interpolated onto a much denser mesh.", "With an eighth of the points on the mesh for the Fermi surface, λ comes out within 1%, and the transition within 0.1 K. The full mesh's density of states is within 3% of the converged one. The phonons' own mesh wasn't refined. At q = (0, 0, 0.5), q = (0, 0.5, 0.5), q = (0.5, 0, 0.5) and q = (0.5, 0.5, 0.5) in the reciprocal axes of the cell that is given, where a distortion would double the primitive cell, the phonons are merely interpolated, so an instability there could be missed.", "The 4f moments of Sm, which would break the pairs and could remove any transition, are left out.", "Our own script gets the gap at 0 K, which is Δ and not 2Δ, from the isotropic transition by Mitrović's fit, the coherence length from that gap, and the penetration depth from λ and the plasma energy, as means over directions for a crystal without defects.", "The remaining notes are on the crystal's structure and ground state.", "Sm is calculated as trivalent, with its 4f electrons held in the core, so their moment and levels are left out. Its PAW file is pslibrary's, regenerated with an added f projector that was set by agreement with VASP."], "structure": {"cell": {"a": 7.098, "b": 4.382, "c": 7.491}, "sites": [["Sm", "4c", 0.0058, 0.25, 0.1929], ["Rh", "4c", 0.3472, 0.25, 0.9293], ["Ge", "4c", 0.2041, 0.25, 0.6023]], "relaxed_in": "r²SCAN", "starting_structure": "a calculated one from the Materials Project"}, "values": {"electron_phonon_coupling_lambda": 0.55, "lambda_by_the_element_that_moves": {"Sm": 0.23, "Rh": 0.19, "Ge": 0.13}, "three_lowest_branches_share_of_lambda_percent": 27, "most_strongly_coupled_share_of_the_zone_that_gives_half_of_lambda_percent": 44, "superconducting_temperature_without_4f_moments_K": 1.3, "superconducting_temperature_at_other_mu_star_without_4f_moments_K": {"0.10": 2.0, "0.16": 0.73}, "superconducting_temperature_anisotropic_without_4f_moments_K": 1.4, "superconducting_temperature_by_mcmillans_formula_without_4f_moments_K": 1.5, "superconducting_temperature_by_allen_and_dynes_formula_without_4f_moments_K": 1.5, "superconducting_gap_without_4f_moments_meV": 0.2, "gap_spread_without_4f_moments_percent": 48, "london_penetration_depth_without_4f_moments_nm": 81, "coherence_length_without_4f_moments_nm": 260, "sommerfeld_coefficient_with_phonon_enhancement_mJ_per_K2_per_mol_of_formula_units": 5.3, "states_of_both_spins_at_fermi_level_per_eV_per_atom": 0.48, "plasma_energy_eV": 3.0, "root_mean_square_fermi_speed_1e6_m_per_s": 0.37, "coupling_weighted_logarithmic_mean_phonon_energy_meV": 11, "coupling_weighted_root_mean_square_phonon_energy_meV": 14, "lambda_times_mean_square_phonon_energy_meV2": 100, "phonon_energy_below_which_half_of_lambda_lies_meV": 12, "highest_phonon_energy_meV": 27}, "ground_state": {"method": "r²SCAN", "program": "our DFT code", "energy_above_hull_meV_per_atom": 0, "magnetic_order_without_4f_moments": "none"}, "notes_on_the_results": {"notes": ["The anisotropic transition temperature is from equations that let the gap vary over the Fermi surface, and follow the density of states away from the Fermi level. At a quarter of that temperature, the middle 90% of the states at the Fermi level have gaps of 0.15 to 0.24 meV, a spread of 48% of their mean."]}, "run_times": {"this_property": ["Our DFT code, r²SCAN single point (12 atoms, 54 k-points): 6 s on 4 vCPUs (AMD EPYC).", "Our DFT code, r²SCAN single point (12 atoms, 400 k-points): 10 s on 16 vCPUs (Intel Xeon).", "Our DFT code, r²SCAN relaxation (12 atoms, 168 k-points, 4 steps): 12 s on 16 vCPUs (Intel Xeon).", "Our DFT code, r²SCAN DFPT electron–phonon coupling with its ground state, Boltzmann resistivity and Eliashberg equations (12 atoms, 216 k-points, 8-point q-mesh, 4,096-point fine k- and q-mesh): 74 min on 60 vCPUs (Intel Xeon).", "Together these used 74 vCPU-hours."]}}